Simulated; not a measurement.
{"formula": "C16H20Cl2FeMnN6O2", "space_group": "P-1", "property": "orbital make-up of the electronic states", "method": {"name": "r²SCAN+rVV10, with Löwdin's projections of the states", "program": "our DFT code", "known_error": "In our tests on 61 crystals, our DFT code and VASP agreed within 0.05 eV on a centre and 1 point on a share nine times in ten, but another choice of orbitals often changes a share by 10 to 60% of itself, and typically moves a centre by 0.1 eV, or by 0.3 for an early metal's d and 0.7 for a metal's p."}, "notes": ["Our DFT code projects the states on free atoms' orbitals, made orthogonal by Löwdin's method, and our own script averages over energy, so counts and shares are approximate.", "A shell's centre is the mean energy of the middle 80% of its filled states, over all its element's atoms, and its marks are the means around their 10% and 90% points. Its count includes its share of the bonds, so a formally empty shell has one too.", "Energies are from the valence-band top, and states are counted down to −12 eV. A shell may have gaps between its marks, so its centre is a mean and needn't be a level. Weight in a distant band can pull a mark far out, and the centre too.", "The shares of the highest filled and the lowest empty state are means over any states that are degenerate with them. Those within 0.3 eV can differ, since a flatter band nearby can outweigh that state.", "The rest of the states lies in shells that aren't named, such as most elements' outer s, or in no orbital, as between the atoms. Most metals' empty p shells aren't projected on, so their neighbours' counts and shares take in part of that weight.", "The remaining notes are on the crystal's structure and ground state.", "Without a U, the gap in r²SCAN+rVV10 of a compound with moments on an open d shell can be several times too narrow.", "r²SCAN+rVV10 can choose the wrong magnetic order, or give one to a crystal that really has none."], "caution": "Some of these results are doubtful; see the notes after them.", "values": {"filled_shells": {"Mn 3d": {"electrons_per_atom": 5.2, "centre_eV": -1.86, "lower_mark_eV": -4.3, "upper_mark_eV": -0.1}, "Fe 3d": {"electrons_per_atom": 6.7, "centre_eV": -0.89, "lower_mark_eV": -3.8, "upper_mark_eV": -0.3}, "C 2p": {"electrons_per_atom": 2.7, "centre_eV": -6.01, "lower_mark_eV": -9.9, "upper_mark_eV": -2.4}, "O 2p": {"electrons_per_atom": 5.0, "centre_eV": -5.88, "lower_mark_eV": -9.0, "upper_mark_eV": -3.2}, "N 2p": {"electrons_per_atom": 3.0, "centre_eV": -5.46, "lower_mark_eV": -9.8, "upper_mark_eV": -2.9}, "H 1s": {"electrons_per_atom": 0.6, "centre_eV": -7.47, "lower_mark_eV": -10.2, "upper_mark_eV": -4.9}, "Cl 3p": {"electrons_per_atom": 5.7, "centre_eV": -2.68, "lower_mark_eV": -3.8, "upper_mark_eV": -1.9}}, "shares_within_0.3_eV_of_the_valence_band_top_percent": {"Mn 3d": 41, "Fe 3d": 27, "Cl 3p": 10, "N 2p": 6, "C 2p": 6, "O 2p": 5, "H 1s": 1, "the rest": 4}, "shares_within_0.3_eV_of_the_conduction_band_bottom_percent": {"Fe 3d": 51, "C 2p": 38, "N 2p": 3, "H 1s": 2, "the rest": 4}, "shares_of_the_highest_filled_state_percent": {"Mn 3d": 59, "Cl 3p": 18, "N 2p": 13, "C 2p": 1, "Fe 3d": 1, "O 2p": 1, "the rest": 7}, "shares_of_the_lowest_empty_state_percent": {"Fe 3d": 54, "C 2p": 35, "H 1s": 3, "N 2p": 1, "Mn 3d": 1, "the rest": 7}, "other_spins_edge_below_the_valence_band_top_eV": 0.3, "other_spins_edge_above_the_conduction_band_bottom_eV": 0.0, "top_and_bottom_have_opposite_spins": true}, "structure": {"cell": {"a": 5.793, "b": 6.982, "c": 12.224, "alpha": 98.88, "beta": 101.3, "gamma": 103.2}, "sites": [["Mn", "1a", 0, 0, 0], ["Fe", "1f", 0.5, 0, 0.5], ["C", "2i", 0.023, 0.3718, 0.8701], ["C", "2i", 0.2726, 0.1827, 0.478], ["C", "2i", 0.3069, 0.707, 0.4783], ["C", "2i", 0.3445, 0.7952, 0.1594], ["C", "2i", 0.3505, 0.133, 0.3764], ["C", "2i", 0.389, 0.8001, 0.5966], ["C", "2i", 0.4748, 0.3642, 0.6871], ["C", "2i", 0.4837, 0.2808, 0.5682], ["O", "2i", 0.1202, 0.8695, 0.8493], ["N", "2i", 0.0966, 0.5529, 0.2088], ["N", "2i", 0.1226, 0.7792, 0.0971], ["N", "2i", 0.331, 0.6622, 0.2264], ["H", "2i", 0.0127, 0.7343, 0.8148], ["H", "2i", 0.0862, 0.1488, 0.4864], ["H", "2i", 0.1198, 0.6409, 0.4307], ["H", "2i", 0.2173, 0.429, 0.9064], ["H", "2i", 0.2318, 0.0574, 0.294], ["H", "2i", 0.2773, 0.8411, 0.8787], ["H", "2i", 0.2743, 0.8177, 0.6555], ["H", "2i", 0.3026, 0.2895, 0.7044], ["H", "2i", 0.5127, 0.8988, 0.1581], ["H", "2i", 0.5107, 0.4747, 0.2999], ["Cl", "2i", 0.4061, 0.2456, 0.076]], "relaxed_in": "r²SCAN+rVV10", "starting_structure": "a measured one from the Crystallography Open Database"}, "ground_state": {"method": "r²SCAN+rVV10", "program": "our DFT code", "energy_above_hull_meV_per_atom": 219, "magnetic_order": "ferromagnetic", "kind_of_order_is_decided_in_this_method": false}, "notes_on_the_results": {"notes": ["What a shell has below the lowest energy that is counted, as in the 2s bands of N, O and F, is left out, so its count can be short. That limit may run through a band here, so the marks and centres of H 1s may depend on it.", "The remaining notes are on the crystal's structure and ground state.", "Its volume ends 6% smaller than in the measured structure from which it began. The calculation leaves out thermal and zero-point expansion.", "The magnetic order is undecided, since the lowest states are too close to rank with confidence."]}, "run_times": {"this_property": ["Our DFT code, r²SCAN+rVV10 single point with density of states (48 atoms, 60 k-points, 450-point k-mesh for the density of states, spin-polarised): 3.9 min on 16 vCPUs (AMD EPYC)."]}}